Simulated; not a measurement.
{"film": "amorphous In–Ga oxide (In:Ga = 1:5)", "defect": "one added H", "method": "Plane-wave PAW DFT in VASP 6.6.1, with the potentials In_d, Ga_d_GW, Zn, O and H, at 450 eV, in a periodic amorphous cell of about 72 metal atoms, made self-consistent at the one k-point (¼, ¼, ¼). Each run begins with a rough one in PBEsol, which in a charged cell gives a BRMIX warning, as it starts from neutral atoms. Every run is a single point at a structure that r²SCAN relaxed in our DFT code, in a cell that a learned potential had quenched. A defect's structure is a minimum from a search about one site. It needn't be the lowest there, nor its charge the stable one. The cell has one defect for about 100 O, and a uniform background cancels any charge. Its O are matched to the perfect film's by the least movement, which also names any vacant site, and a distance from the defect is from the nearest of that site and its H. r²SCAN and LAK are meta-GGAs, and HSE06 is a screened hybrid. A quadrupole coupling, as NMR sees it, is C_Q = eQV_zz/h, where V_zz is the largest principal value in size of the electric field gradient at the nucleus, with the atoms at rest and no spin. η is that tensor's asymmetry, from 0 to 1, and near 1 the sign of C_Q means little. Q is 2.85783 for ²H, −25.58 for ¹⁷O, 772 for ¹¹⁵In, 107 for ⁷¹Ga and 122 for ⁶⁷Zn, in mb (Pyykkö, Mol. Phys. 116, 1328, 2018), the last good to 8%. The cores are frozen, so their polarisation is left out. The atoms described are any H, any hydroxyl's O, the nearest metal to any H on metal and, where electrons are trapped, the nearby metal or pair of metals whose spheres gain most s electrons in r²SCAN. Beside an H, those must also match the metals that hold the electrons in our DFT code. If that leaves no O or no metal, the most changed one is added, which is that within 4 Å whose 1s level the defect moves most, up or down. In, Ga and Zn count as bonded to O within 2.65, 2.35 and 2.5 Å, and to H within 2.45, 2.2 and 2.25, and H to O within 1.3.", "film's_making": "The film is modelled by 8 cubic, periodic and stoichiometric cells of 180 atoms, with no surface and no hydrogen of their own. A learned potential cooled each from a melt, at 10 K/ps from 1,900 to 700 K, at no pressure. r²SCAN relaxed the cells to zero pressure, though a cube keeps a shear stress of about 1 GPa, and aged them: it put a vacancy (neutral, and +2) or a proton at each O, or a hydride beside each metal atom, relaxed, undid that and relaxed again, and kept any form that was over 0.04 eV lower with no O–O or metal–metal bond. A wider search can still find lower ones. A sputtered or ALD film isn't made so, and its structure may differ.", "known_errors": "Against PySCF's r²SCAN with all electrons in 11 small molecules, the gradients at In, Ga and Zn were on average 10 to 12% too small with the usual potentials, and 2 to 4% with semicore ones, which free the next s and p shells. With either they were about 4% too small at O, and 3% too large at H. In four cells of amorphous InGaZnO₄, semicore potentials raised In's by 10%, Ga's by 9% and Zn's by 4%. No value here is corrected for that. In five defects' cells with the usual potentials, a cutoff of 600 eV or four k-points moved an element's in r²SCAN by under 1% on average. No larger cell was tried, and no second code has repeated a film.", "lab_check": "Against seven measured couplings of Zn, Ga and O in crystalline oxides and hydroxides, r²SCAN's median miss was 20%, which misses our bar of 15%, LAK's 20% and HSE06's 18%. r²SCAN's were 20 to 26% too small at three Ga, 43% at the one Zn, and up to 17% too large at three O. With semicore potentials, which we tried afterwards, its median miss was 18%. We found none at In or H, or in a film.", "series": "Quadrupole couplings: added H atoms in amorphous In–Ga oxide (In:Ga = 1:5)", "cell": {"name": "cell 3, site 161", "atoms_with_no_defect": "In12 Ga60 O108", "side_Å": 13.06, "film's_density_g/cm³": 5.5}, "charge": "−1", "hydrogen_is": "a hydroxyl", "atoms_within_4_Å_of_the_defect_or_described_below,_by_their_numbers_in_this_cell,_xyz_in_Å": "H 180: 0.00 0.00 0.00; O 106: -0.03 0.96 0.15; O 122: -1.00 -0.99 1.28; Ga 26: -1.61 0.85 1.43; O 91: 0.38 -2.10 -1.17; Ga 42: -1.02 1.91 -1.33; Ga 18: 2.22 0.89 0.97; Ga 19: -1.20 -1.52 -1.81; O 98: -1.68 0.27 -2.11; O 161: 2.68 -0.60 -0.19; Ga 60: 0.27 -1.31 2.53; O 78: 1.35 0.23 2.63; Ga 70: 2.07 -1.42 -1.79; O 157: 1.12 -0.20 -2.87; O 124: -2.31 2.07 0.12; O 89: 0.63 2.83 -1.58; O 112: 1.32 -2.61 1.74; O 97: -2.40 -2.33 -0.70; Ga 58: -2.72 -1.88 1.08; Ga 56: 2.30 2.52 -0.81; O 76: -3.23 -0.17 1.71; O 114: -1.21 1.50 3.12; In 7: 0.98 -3.77 -0.06", "about_this_form": ["Its H is bonded as at charge +1, and metals nearby trap the two further electrons. Except in Ga-rich films with no In, such forms nearly always lie over their site's form at +1 in HSE06, even with the Fermi level at the conduction edge.", "The film doesn't go back once this defect is undone, so its changes include a lasting rearrangement."], "nuclei": [{"nucleus": "²H of atom 180", "is": "a hydroxyl's H", "neighbours_(and_how_many_O_each_metal_has)": "nearest O at 0.973 and 1.90 Å; its O has Ga at 2.02 Å (5 O), Ga at 2.03 Å (5 O)", "C_Q_MHz": {"r²SCAN": 0.268, "LAK": 0.267, "HSE06": 0.27}, "η": {"r²SCAN": 0.05, "LAK": 0.05, "HSE06": 0.05}}, {"nucleus": "¹⁷O of atom 106", "is": "a hydroxyl's O", "neighbours_(and_how_many_O_each_metal_has)": "Ga at 2.02 Å (5 O), Ga at 2.03 Å (5 O); H at 0.973 Å", "from_the_defect_Å": 0.97, "in_the_perfect_film": "Ga at 1.83 Å (4 O), Ga at 1.83 Å (4 O), Ga at 2.04 Å (5 O)", "moved_from_there_Å": 3.06, "in_the_perfect_film_in_r²SCAN": {"C_Q_MHz": 6.02, "η": 0.36}, "C_Q_MHz": {"r²SCAN": -5.66, "LAK": -6.0, "HSE06": -5.66}, "η": {"r²SCAN": 0.27, "LAK": 0.25, "HSE06": 0.27}}, {"nucleus": "⁷¹Ga of atom 56", "is": "a metal with a share of the trapped electrons", "neighbours": "O at 1.87, 1.88 and 1.93 Å; nearest metal Ga at 2.41 Å", "from_the_defect_Å": 3.5, "in_the_perfect_film": "O at 1.80, 1.83, 1.83 and 1.86 Å; nearest metal Ga at 3.05 Å", "moved_from_there_Å": 0.19, "s_electrons_gained_in_r²SCAN": 0.1, "in_the_perfect_film_in_r²SCAN": {"C_Q_MHz": 10.0, "η": 0.55}, "C_Q_MHz": {"r²SCAN": -19.8, "LAK": -21.5, "HSE06": -20.9}, "η": {"r²SCAN": 0.65, "LAK": 0.62, "HSE06": 0.64}}, {"nucleus": "⁷¹Ga of atom 18", "is": "a metal with a share of the trapped electrons", "neighbours": "O at 1.93, 1.94 and 2.00 Å; nearest metal Ga at 2.41 Å", "from_the_defect_Å": 2.58, "in_the_perfect_film": "O at 1.83, 1.84, 1.85 and 1.86 Å; nearest metal Ga at 3.00 Å", "moved_from_there_Å": 0.47, "s_electrons_gained_in_r²SCAN": 0.09, "in_the_perfect_film_in_r²SCAN": {"C_Q_MHz": 13.2, "η": 0.81}, "C_Q_MHz": {"r²SCAN": -27.5, "LAK": -29.1, "HSE06": -28.8}, "η": {"r²SCAN": 0.28, "LAK": 0.28, "HSE06": 0.28}}], "other_atoms_within_4_Å": {"columns": "the atom (and its neighbours), its distance from the defect in Å, C_Q in MHz in the perfect film in r²SCAN, the same here in r²SCAN, LAK and HSE06, and η here in r²SCAN", "rows": ["O 122 (Ga3) 1.90 5.17 4.28 4.08 4.39 0.65", "Ga 26 (5 O, was 4 O) 2.32 -18.0 8.2 8.4 8.5 0.61", "O 91 (InGa2) 2.43 5.02 4.70 4.34 4.92 0.60", "Ga 42 (5 O, was 4 O) 2.54 -14.3 15.7 15.7 16.3 0.57", "Ga 19 (4 O) 2.65 -24.5 16.9 16.9 17.5 0.61", "O 98 (Ga3) 2.71 6.71 6.46 6.10 6.64 0.06", "O 161 (Ga3) 2.75 7.27 6.60 6.30 6.80 0.20", "Ga 60 (4 O, was 5 O) 2.87 10.0 9.6 9.5 10.0 0.97", "O 78 (InGa3, was InGa2) 2.97 5.42 3.85 3.72 3.96 0.43", "Ga 70 (5 O) 3.09 22.3 -18.6 -18.8 -19.2 0.77", "O 157 (Ga3) 3.09 3.92 4.65 4.40 4.75 0.09", "O 124 (Ga3) 3.11 6.80 5.98 5.59 6.18 0.29", "O 89 (Ga3, was Ga2) 3.30 -6.95 4.61 4.27 4.83 0.73", "O 112 (InGa2) 3.40 6.58 6.56 6.16 6.78 0.32", "O 97 (Ga3) 3.42 5.86 5.91 5.53 6.12 0.28", "Ga 58 (5 O, was 4 O) 3.47 13.9 -3.7 -3.7 -4.0 0.54", "O 76 (Ga3) 3.66 5.76 5.23 4.84 5.44 0.23", "O 114 (InGa2) 3.66 5.25 5.17 4.79 5.40 0.57", "In 7 (5 O) 3.90 -239 -253 -251 -268 0.53"]}, "run_times": ["r²SCAN ground state, with core levels and field gradients, in VASP, 2 runs (180 to 181 atoms): 642 to 770 s each on 16 vCPUs (AMD EPYC, Intel Xeon).", "LAK ground state, with core levels and field gradients, in VASP (181 atoms): 1,212 s on 16 vCPUs (AMD EPYC).", "HSE06 ground state, with core levels and field gradients, in VASP (181 atoms): 2,612 s on 16 vCPUs (Intel Xeon)."]}